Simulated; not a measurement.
{"formula": "RbU2O5F", "space_group": "P4/mmm", "property": "band gap", "method": {"name": "HSE06, without phonons or spin–orbit coupling", "program": "dft", "known_error": "We have no test on such magnets, and in our tests on four magnetic dioxides of actinides HSE06 missed the measured gap by 0.3 eV on average."}, "notes": ["Whether the gap is direct is judged in the zone of the magnetic cell, which is twice as large as the crystal's primitive cell and folds its bands.", "Spin–orbit coupling, which is left out, splits a partly filled f shell, and may change this gap markedly.", "The remaining notes are on the crystal's structure and ground state.", "The ground state's moments on uranium are the spins alone, without the orbital moments that spin–orbit coupling brings. The real moments on uranium, and their order, may be quite different, or they may vanish.", "r²SCAN+U can choose the wrong magnetic order, or give one to a crystal that really has none."], "values": {"band_gap_eV": 3.78, "gap_type": "direct", "least_direct_gap_eV": 3.78, "band_gap_with_spin_orbit_eV": null, "sizes_of_the_largest_moments_within_atomic_spheres_μB": {"U": 0.9}}, "structure": {"cell": {"a": 4.244, "c": 8.922}, "sites": [["Rb", "1a", 0, 0, 0], ["U", "2h", 0.5, 0.5, 0.2435], ["O", "1c", 0.5, 0.5, 0], ["O", "4i", 0, 0.5, 0.2373], ["F", "1d", 0.5, 0.5, 0.5]], "relaxed_in": "r²SCAN+U (U = 1 eV on uranium)", "starting_structure": "a calculated one from the Alexandria database"}, "ground_state": {"method": "r²SCAN+U", "program": "dft", "energy_above_hull_meV_per_atom": 38, "band_gap_eV": 2.39, "band_gap_with_spin_orbit_eV": 1.96, "magnetic_order": "antiferromagnetic"}, "notes_on_the_results": {"notes": ["HSE06 with spin–orbit coupling isn't set up here for magnets. The change that the coupling makes in r²SCAN+U would leave a gap of 3.36 eV, but what it does to this partly filled shell there needn't hold in HSE06."]}, "run_times": {"this_property": ["HSE06 single point with band energies, 2 runs (18 atoms, 32 k-points, bands at 1 k-point, spin-polarised): 2.7 to 3.1 min each on 16 vCPUs (Intel Xeon).", "PBEsol+U single point, 2 runs (18 atoms, 8 k-points, spin-polarised): 26 to 30 s each on 4 vCPUs (Intel Xeon).", "PBEsol+U search for the lowest filling of the orbitals (18 atoms, 8 k-points, spin-polarised, light settings): 98 s on 4 vCPUs (Intel Xeon).", "Together these used 1.7 vCPU-hours."]}}